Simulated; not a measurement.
{"formula": "TaW3", "space_group": "R-3m", "property": "optical response and colour of a metal", "method": {"name": "r²SCAN", "program": "dft", "known_error": "In our tests on 21 metals, its reflectance near 633 nm missed the measured one by 4 percentage points in the median, but by 19 to 28 in copper, TiN and AuAl₂, and in an earlier test by 38 in VN."}, "notes": ["The spectrum is that of independent particles, without local fields or spin–orbit coupling. The free electrons' damping isn't calculated, but taken as 0.1 eV. The transitions between bands are smeared by 0.1 eV, and their lifetimes, which would smooth peaks and dips, are left out.", "A reflectance is a flat surface's at normal incidence, and the colour is that of its mirror reflection in daylight. They and ε are means over polarisations. The film is free-standing and has that mean ε, and the sunlight is AM1.5G. The sphere is far smaller than the wavelength, and a value for a range is a mean over photon energy.", "The lowest plasmon is taken as the first energy at which ε₁ rises through zero with an ε₂ under 2, or under 5 if that zero is sharp."], "caution": "The crystal's structure or ground state is in some doubt; see the notes after the results.", "structure": {"cell": {"a": 9.03, "c": 2.771}, "sites": [["Ta", "3a", 0, 0, 0], ["W", "9e", 0.5, 0, 0]], "relaxed_in": "r²SCAN", "starting_structure": "a calculated one from the Alexandria database"}, "values": {"unscreened_plasma_energy_of_free_electrons_eV": 6.54, "least_unscreened_plasma_energy_over_polarisations_eV": 6.34, "polarisation_of_plasmon_and_onset": "none, as they are those of the mean ε", "lowest_plasmon_eV": null, "interband_onset_eV": null, "reflectance_percent": {"450 nm": 53, "550 nm": 55, "633 nm": 60, "650 nm": 60}, "permittivity_at_633_nm": {"ε1": -3.1, "ε2": 25}, "interband_ε2": {"0.5 eV": 57, "0.75 eV": 33, "1 eV": 31, "1.25 eV": 32, "1.5 eV": 31, "2 eV": 24, "3 eV": 20, "5 eV": 18}, "plasmonic_quality_−ε1/ε2_at_633_nm": 0.12, "colour_CIELAB": {"L*": 79, "a*": 3, "b*": 2, "C*": 3}, "sunlight_absorbed_by_an_opaque_piece_percent": 37, "daylight_through_a_10_nm_film_percent": 20, "width_of_hyperbolic_range_eV": 0.0, "absorption_of_a_small_sphere_in_water_um2_per_um3": {"400 to 700 nm": 12, "700 to 1350 nm": 4.3}, "mean_interband_ε2_from_800_to_2500_nm": 34}, "ground_state": {"method": "r²SCAN", "program": "dft", "energy_above_hull_meV_per_atom": 21, "magnetic_order": "none"}, "notes_on_the_results": {"notes": ["The free electrons' plasma energy is 6.54 eV (6.3 across c and 6.9 along c). The mean ε₁ first rises through zero at 2.25 eV, but with an ε₂ of 22 that is too damped to count as a plasmon. The mean ε has no plasmon up to 24 eV.", "Up to 8 eV, the mean ε₂ of the transitions between bands has a local peak of 22 at 5.4 eV. It is already over 1 at 0.3 eV, the lowest energy that is looked at, so no onset is given.", "The absorption of a small sphere of it in water has no strong, clear peak between 0.5 and 5 eV, but rises to 26 μm² per μm³ by 5 eV. The sphere's plasmon needs ε₁ near −3.5 and a small ε₂.", "From 3.12 eV to 3.64 eV, ε₁ is negative for one polarisation and positive for another. But to count as hyperbolic it has to be larger in size than ε₂ in both, and no such range is 0.05 eV wide. Within that stretch it comes nearest at 3.52 eV, where ε is −0.59 + 16i across c and 0.70 + 18i along c.", "The remaining notes are on the crystal's structure and ground state.", "Another structure of this formula, one from OQMD in space group Immm, lies 16 meV per atom below the crystal."]}, "run_times": {"this_property": ["r²SCAN single point with independent-particle optics (4 atoms, 1,024 k-points, 41 empty bands): 21 min on 4 vCPUs (AMD EPYC)."]}}